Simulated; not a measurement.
{"formula": "SrYGaS4", "space_group": "P2_1/m", "property": "lattice thermal conductivity", "of": {"temperature_K": 300}, "method": {"name": "harmonic phonons by finite displacements in r²SCAN", "program": "Our DFT code for the forces and phonopy 4.13 for the interpolation, with our own scripts for the force constants and sums", "known_error": "In our tests of r²SCAN, 11 of 136 crystals with a measured structure had an imaginary mode, and in 7 crystals whose lowest mode was at 20i to 73i cm⁻¹, VASP's lay within 9 cm⁻¹ of it."}, "notes": ["The remaining notes are on the crystal's structure and ground state.", "The gap in r²SCAN is typically 20 to 30% too narrow, by our tests."], "caution": "Some of these results are doubtful; see the notes after them.", "structure": {"cell": {"a": 6.512, "b": 6.663, "c": 8.017, "beta": 107.15}, "sites": [["Sr", "2e", 0.2478, 0.25, 0.0599], ["Y", "2e", 0.2223, 0.25, 0.5546], ["Ga", "2e", 0.7606, 0.25, 0.6803], ["S", "2e", 0.5489, 0.25, 0.4052], ["S", "2e", 0.5599, 0.25, 0.8629], ["S", "4f", 0.0019, 0.5051, 0.7292]], "relaxed_in": "r²SCAN", "starting_structure": "a calculated one from the Alexandria database"}, "values": {"conductivity_W_per_m_K": null}, "ground_state": {"method": "r²SCAN", "program": "our DFT code", "energy_above_hull_meV_per_atom": 83, "magnetic_order": "none"}, "notes_on_the_results": {"notes": ["No conductivity was calculated, since the Boltzmann equation needs every phonon to be real.", "There are imaginary modes at 4 of the 8 wavevectors that were calculated. The lowest calculated mode is 82i cm⁻¹ at Γ. It has 82% of its kinetic energy on S and 12% on Y, and moves the atoms mostly along b. S moves furthest. So the crystal would distort at 0 K, unless zero-point motion prevents it. Heat can make such a structure stable, which harmonic phonons can't show."]}, "run_times": {"this_property": ["Our DFT code, r²SCAN single point (14 atoms, 96 k-points): 41 s on 4 vCPUs (Intel Xeon).", "Our DFT code, r²SCAN single point, 109 runs: from 9 s (14 atoms, 96 k-points) to 84 s (28 atoms, 48 k-points) on 16 vCPUs, summing to 43 min.", "Our DFT code, r²SCAN DFPT permittivity and Born charges with their ground state (14 atoms, 48 k-points, further k-points of its own for the field's response): 20 s on 16 vCPUs (AMD EPYC).", "phonopy, phonon spectrum and thermal properties from given force constants (14 atoms): 8 s on 4 vCPUs (Intel Xeon).", "phonopy, phonon density of states from given force constants (14 atoms): 3 s on 4 vCPUs (Intel Xeon).", "Together these used 12 vCPU-hours."]}}